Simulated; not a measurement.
{"material": "amorphous Si₁₉Ge₁₆Se₆₅", "family": "infrared chalcogenide glasses", "design": {"base": "Se", "second": "Si", "second_percent": 19, "third": "Ge", "third_percent": 16, "fourth": null, "fourth_percent": 0}, "nominal_atomic_percent": {"Ge": 16.0, "Se": 65.0, "Si": 19.0}, "method": "One cell of this glass, which learned potentials quenched from the melt and DFT then relaxed. One cell's values scatter about the glass's. The melts were cooled under a load, which was chosen to bring six trial glasses near their measured densities. So fast a quench leaves more disorder than a real glass has, and the composition may really crystallise or unmix. VASP then calculated the cells in r²SCAN+rVV10 at one k-point, without spin. A cell counts as relaxed if no force is over 0.15 eV/Å. A learned potential proposes how the ions follow a strain or a field, and directions in which it slides are pinned. That can leave one cell's modulus a fifth too high. The moduli are Voigt's averages, an upper bound. Neighbours are counted within 0.4 Å of the sum of their covalent radii but not across four-membered rings, and their means are over the atoms. The mean bond length averages each kind of bond's median. The formation energy is from the elements' crystals and molecules, whose runs had their own cutoff and k-meshes, with no correction. The electrons' responses are plain r²SCAN's. The spectrum is of independent electrons on a finer mesh, with the empty bands raised by HSE06's shift. Tauc's line is fitted where α is 100,000 to 400,000 per cm. The index is at 1550 nm, from that spectrum alone. The index leaves out the defects' absorption, below the Tauc gap or under 0.25 eV in r²SCAN. A nearly gapless cell's index can be a fifth from the others'.", "check_against_measurements": {"summary": "Against measurements on chalcogenide films and glasses, this method's mean error, and its root-mean-square error in a change, were: density 3% low and 4% (32 cases, and 1 with no value); Young's modulus 14% low and 20% (32 cases); index 7% high and 11% (18 cases); dielectric constant κ 4% high and 24% (8 cases, and 2 with no value); Tauc gap 22% low and 29% (27 cases). Over amorphous materials of all sorts, they were 1% high and 2% for 50 bond lengths, and 1% high and 13% for 53 coordination numbers. Between like materials the Tauc gap did no better than predicting no change. There were too few cases to judge dielectric constant κ. No formation energy or thermal conductivity was compared.", "properties": {"density": {"bar": "met", "least_change_taken_as_resolved": "10%"}, "Young's modulus": {"bar": "missed, with an error in a change of 20%, against a bar of 13% and 44% for predicting no change", "least_change_taken_as_resolved": "22%"}, "refractive index": {"bar": "missed, with an error in a change of 11%, against a bar of 3.5% and 22% for predicting no change", "least_change_taken_as_resolved": "13%"}, "mean bond length": {"bar": "missed, with an error in a change of 2.7% among films, against a bar of 2% and 22% for predicting no change", "least_change_taken_as_resolved": "4%"}, "mean coordination number": {"bar": "missed, with an error in a change of 13% (15% among films), against a bar of 10% and 69% for predicting no change", "least_change_taken_as_resolved": "17%"}}, "failed": {"Tauc gap, between like materials": "an error in a change of 29%, against a bar of 9% and 24% for predicting no change"}}, "atoms_in_the_cell": {"Ge": 16, "Se": 65, "Si": 19}, "density_g_per_cm3": 3.669, "youngs_modulus_gpa": 14.553, "mean_coordination": 2.68, "mean_bond_length_angstrom": 2.335, "formation_energy_ev_per_atom": -0.309, "bulk_modulus_gpa": 11.319, "shear_modulus_gpa": 5.659, "failures": [], "structure_from_the_learned_potential": {"cubic_cell_side_angstrom": 14.508, "positions_angstrom": {"Ge": [[4.035, 12.913, 3.09], [1.809, 10.445, 8.552], [6.799, 7.032, 4.546], [6.789, 12.53, 4.031], [6.649, 4.859, 2.053], [12.185, 9.778, 5.017], [4.684, 4.666, 3.66], [3.116, 13.999, 11.656], [2.908, 11.718, 12.911], [10.656, 2.014, 13.845], [11.998, 4.311, 1.469], [4.26, 8.12, 13.715], [2.156, 7.257, 7.177], [11.907, 12.93, 6.485], [0.19, 8.946, 0.825], [9.808, 12.558, 13.308]], "Se": [[8.287, 12.238, 5.804], [13.804, 5.671, 11.956], [12.879, 1.915, 5.41], [1.754, 13.271, 3.471], [10.88, 4.934, 3.476], [1.718, 1.55, 6.455], [3.426, 3.43, 9.085], [2.182, 4.097, 13.256], [7.353, 7.207, 9.295], [5.045, 10.388, 12.52], [10.768, 3.771, 10.789], [4.769, 3.286, 5.592], [13.302, 7.683, 5.202], [5.055, 10.909, 3.788], [4.943, 0.269, 7.745], [1.585, 8.219, 2.563], [11.556, 1.93, 1.833], [10.705, 4.746, 14.016], [2.047, 0.957, 2.612], [10.29, 9.706, 3.611], [9.109, 1.635, 4.749], [4.789, 1.97, 0.351], [9.133, 10.28, 13.496], [10.441, 7.395, 11.545], [2.376, 9.205, 5.758], [12.58, 10.535, 11.932], [5.512, 5.32, 14.497], [6.851, 12.701, 10.109], [8.059, 2.961, 1.592], [2.685, 4.284, 2.417], [14.133, 13.301, 7.112], [8.367, 12.448, 2.255], [7.294, 8.876, 5.879], [4.857, 1.119, 11.544], [9.547, 10.28, 9.778], [11.572, 12.721, 0.39], [4.05, 7.21, 11.454], [10.438, 14.387, 7.649], [12.334, 8.785, 0.749], [13.998, 10.943, 4.018], [4.337, 6.537, 7.804], [7.94, 1.506, 10.062], [7.734, 5.333, 5.926], [1.752, 14.404, 9.706], [13.316, 5.49, 8.51], [5.494, 14.498, 4.084], [13.08, 2.134, 13.229], [4.48, 6.946, 4.131], [4.372, 13.071, 0.735], [10.417, 7.303, 7.633], [1.702, 10.248, 11.227], [1.622, 0.38, 13.411], [13.327, 1.758, 9.22], [0.317, 11.26, 0.301], [10.259, 3.562, 7.499], [10.499, 13.37, 11.171], [7.822, 6.885, 2.404], [1.338, 7.76, 13.597], [11.527, 13.228, 4.129], [4.312, 9.973, 8.767], [11.52, 10.672, 7.108], [0.888, 8.094, 8.909], [14.155, 5.302, 1.486], [7.956, 14.023, 13.491], [1.535, 5.213, 6.1]], "Si": [[14.082, 1.086, 7.181], [8.332, 14.07, 11.194], [9.692, 11.876, 4.017], [2.962, 1.297, 8.377], [10.79, 1.726, 6.345], [12.299, 4.057, 12.404], [9.811, 2.953, 3.069], [3.721, 3.958, 0.423], [3.501, 4.546, 7.07], [0.549, 5.586, 13.857], [9.463, 8.001, 9.58], [0.527, 8.972, 4.437], [3.809, 9.394, 10.85], [12.142, 3.73, 8.856], [10.456, 9.66, 11.758], [3.096, 0.455, 0.607], [8.18, 7.189, 7.167], [5.997, 0.282, 9.767], [12.669, 10.818, 14.194]]}}, "structure_relaxed_by_dft": {"cubic_cell_side_angstrom": 14.566, "positions_angstrom": {"Ge": [[4.036, 12.936, 3.141], [1.875, 10.467, 8.515], [6.745, 7.001, 4.658], [6.804, 12.569, 4.109], [6.65, 4.798, 2.091], [12.231, 9.815, 5.1], [4.662, 4.636, 3.652], [3.172, 14.007, 11.675], [2.907, 11.773, 12.977], [10.762, 2.006, 13.7], [12.116, 4.288, 1.351], [4.217, 8.107, 13.755], [2.11, 7.263, 7.24], [11.945, 13.01, 6.508], [0.13, 8.943, 0.854], [9.857, 12.668, 13.43]], "Se": [[8.319, 12.278, 5.876], [13.937, 5.686, 11.877], [13.008, 1.867, 5.344], [1.747, 13.334, 3.471], [11.013, 4.934, 3.347], [1.787, 1.478, 6.439], [3.391, 3.421, 9.085], [2.21, 4.134, 13.272], [7.33, 7.375, 9.44], [5.038, 10.356, 12.598], [10.876, 3.716, 10.763], [4.739, 3.276, 5.597], [13.34, 7.72, 5.32], [5.06, 10.943, 3.896], [5.006, 0.29, 7.791], [1.517, 8.199, 2.608], [11.619, 1.926, 1.698], [10.81, 4.734, 13.959], [2.119, 0.949, 2.627], [10.317, 9.707, 3.711], [9.228, 1.684, 4.694], [4.797, 1.961, 0.351], [9.221, 10.366, 13.602], [10.505, 7.499, 11.604], [2.379, 9.2, 5.785], [12.632, 10.662, 12.01], [5.542, 5.311, 0.008], [6.854, 12.794, 10.224], [8.114, 2.958, 1.531], [2.67, 4.29, 2.387], [14.175, 13.35, 7.149], [8.384, 12.425, 2.323], [7.241, 8.895, 5.927], [4.845, 1.16, 11.575], [9.59, 10.402, 9.871], [11.647, 12.807, 0.438], [3.991, 7.216, 11.488], [10.499, 14.526, 7.641], [12.325, 8.846, 0.733], [14.037, 10.962, 4.062], [4.302, 6.531, 7.827], [7.987, 1.529, 10.13], [7.578, 5.359, 6.164], [1.78, 14.42, 9.721], [13.288, 5.664, 8.66], [5.503, 14.545, 4.099], [13.234, 2.179, 13.233], [4.453, 6.929, 4.109], [4.401, 13.082, 0.778], [10.365, 7.366, 7.707], [1.729, 10.348, 11.23], [1.662, 0.344, 13.45], [13.468, 1.846, 9.159], [0.311, 11.266, 0.348], [10.419, 3.634, 7.395], [10.535, 13.474, 11.283], [7.893, 6.76, 2.58], [1.309, 7.838, 13.638], [11.563, 13.239, 4.147], [4.374, 9.968, 8.798], [11.544, 10.764, 7.17], [0.88, 8.168, 8.966], [14.221, 5.347, 1.418], [7.986, 14.117, 13.605], [1.464, 5.219, 6.175]], "Si": [[14.196, 1.08, 7.148], [8.352, 14.166, 11.295], [9.723, 11.88, 4.086], [2.986, 1.266, 8.401], [10.913, 1.759, 6.293], [12.426, 4.075, 12.353], [9.898, 2.964, 2.971], [3.728, 3.954, 0.401], [3.46, 4.543, 7.074], [0.564, 5.628, 13.838], [9.47, 8.122, 9.663], [0.5, 8.987, 4.496], [3.815, 9.41, 10.881], [12.249, 3.806, 8.828], [10.524, 9.766, 11.835], [3.119, 0.413, 0.594], [8.119, 7.26, 7.296], [6.024, 0.326, 9.831], [12.717, 10.892, 14.284]]}}, "run_times": ["melt and quench on a learned NEP in LAMMPS, and an anneal on PET-MAD-S 1.6, 6 runs (100 atoms): 1,213 to 1,280 s each on 4 vCPUs (AMD EPYC).", "r²SCAN+rVV10 relaxation in VASP, 6 runs (100 atoms): 277 to 1,746 s each on 16 vCPUs (AMD EPYC, Intel Xeon).", "r²SCAN response to a field in VASP, 4 runs (100 atoms): 1,897 to 3,543 s each on 16 vCPUs (AMD EPYC).", "r²SCAN+rVV10 force constants in VASP, 4 runs (100 atoms): 544 to 1,170 s each on 16 vCPUs (AMD EPYC).", "r²SCAN+rVV10 elastic constants in VASP, 5 runs (100 atoms): 729 to 1,521 s each on 16 vCPUs (AMD EPYC, Intel Xeon).", "HSE06 levels in VASP, 4 runs (100 atoms): 163 to 357 s each on 16 vCPUs (AMD EPYC).", "r²SCAN optical spectrum in VASP, 4 runs (100 atoms): 421 to 674 s each on 16 vCPUs (AMD EPYC).", "r²SCAN+rVV10 elastic constants in VASP, with no result: 874 s on 16 vCPUs (Intel Xeon)."]}